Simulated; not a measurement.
{"step": "Mo(CH2CHCHCH2)2* → Mo(CH2CHCHCH2)* + CH2CHCHCH2*", "face": "Mo(110)", "about": "Part of a network of reactions for the thermal atomic layer deposition of Mo on itself. The slab was cut from the crystal at rev-vdW-DF2's lattice (a = 3.149 Å), and is 6.7 Å thick, with its lowest 50% of atoms held. In rev-vdW-DF2's tests of this slab with Cl, CO and an adatom, a finer k-mesh than the energies' moved an energy of adsorption by up to 0.03 eV (1.5%), a wider cell (where the site was the same) by 0.02 eV (0.8%), and more held layers by 0.02 eV (0.9%), where the percentages are of those energies' mean size. ", "method": "Plane-wave PAW DFT in our DFT code. rev-vdW-DF2 made the structures and vibrations, from starts that learned potentials proposed, and r²SCAN+rVV10, optB88-vdW and RPBE are single points on those structures. optB88-vdW is close kin to rev-vdW-DF2, so their agreement shows little, and RPBE has no dispersion, so it binds large fragments too weakly. A star marks what is adsorbed. Each fragment is alone in its cell on a clean face, where a film that grows is crowded and rough. Energies are electronic, with no zero-point energy unless they say so. The slab is Mo64, with its lowest 32 atoms held, in a cell of 1.12 nm² by 25 Å, with a dipole correction. Its k-mesh is 2×2 shifted for structures and 3×3 for energies, which are extrapolated from a Gaussian smearing of 0.2 eV. Each energy had a search for lower electronic states. rev-vdW-DF2's also tested for a magnet, and the other methods have spin only where it found one. Wavenumbers are with the slab held still, so by the reduced mass the stretch of a bond to one of its atoms is too low, by up to about half where that atom is much the lighter. Reactants and products are each at their lowest found, and apart, from runs that aren't among those timed here. Atoms count as bonded within 1.22 times the sum of their covalent radii plus 0.1 Å, and hollows of different stacking aren't told apart.", "search": "The learned potential PET-MAD began 32 scans, and refined the lowest, which it also tried at 24 other places. Another learned potential climbed from 32 copies of the lowest tops. A second search began from a low pose of Mo(CH2CHCHCH2)2* that DFT had relaxed, and DFT also tried pulling that apart. DFT tried 3 of the lowest paths, and a lower one may exist. Moves between sites and conformers are taken to be faster than the step. One calculator jumped between all these structures, which is the likely cause of any warning on its trajectory's energy.", "known_errors": ["Against 15 barriers of small molecules on Ru, Rh, Ir and NiAl, derived from measurements (three are those of functionals that match molecular beams, one of them RPBE), the mean absolute error was 0.41 eV (46% of the mean size) in rev-vdW-DF2, 0.50 (55%) in r²SCAN+rVV10, 0.35 (39%) in optB88-vdW and 0.16 (18%) in RPBE. On average rev-vdW-DF2 put the 7 from the gas 0.56 eV (77%) too low, the 5 splittings on the surface 0.29 eV (31%) too low and the 3 recombinations 0.28 eV (22%) too high. In rev-vdW-DF2, 29 differences between them of over 0.2 eV (0.87 on average) were 58% off, and 86% had the right sign. So rev-vdW-DF2 missed our pass mark (0.2 eV and 25%, with differences under 50% off and 85% right in sign). RPBE met it. Trends between faces are barely tested. No measured case had a halogen, a precursor or a large ligand, or was on Mo or a silicide.", "In all 26 whole reactions that were checked against tabulated enthalpies (of metal halides, carbonyls and RuO₄), all four methods put the way from the gaseous precursor to the film too far uphill, by a mean 1.6 to 1.9 eV a molecule (47% to 57% of the mean size). Their spread doesn't show this error, and how it's shared among the steps is unknown.", "A random 162 steps were searched again on PET-MAD alone, about three times as hard and from another seed. In rev-vdW-DF2 its top was over 0.1 eV lower (about 14% of a typical barrier) in 24, and that much higher in 11. Only 10 of the lower ones were converged saddles that lead to the products, and those were at most 0.5 eV lower.", "As a test of the program alone, VASP made r²SCAN+rVV10 single points on the same structures for 1099 steps of smaller fragments without spin. Its barriers differed from our DFT code's by a mean 0.004 eV (0.6% of their mean size), and by at most 0.03."], "outcome": "The top is a saddle that was converged on DFT's forces, with a negative curvature along its mode. DFT relaxations from its two sides gave the structures before and after it. Those could stop at 0.05 eV/Å, so either may be a shelf and no true minimum.", "top_above_the_reactants_eV": {"rev-vdW-DF2": 0.76, "r²SCAN+rVV10": 0.76, "optB88-vdW": 0.75, "RPBE": 0.75, "range": "0.01 eV, 1% of their mean size (0.01 eV without RPBE)"}, "reaction_energy_eV": {"rev-vdW-DF2": -0.13, "r²SCAN+rVV10": -0.18, "optB88-vdW": -0.07, "RPBE": -0.18, "range": "0.11 eV, 79% of their mean size (0.11 eV without RPBE)", "signs": "agree"}, "rates": {"about": "By transition-state theory, at kT/h over the highest in free energy of the top and the two sides, with no tunnelling, diffusion or count of equivalent paths. Where two fragments meet, a constant is per site, and is to be multiplied by both coverages. The adsorbate's atoms vibrate harmonically on a rigid slab, with imaginary modes and those under 50 cm⁻¹ raised to that, which understates the entropy of what is loosely bound.", "°C": [200, 300, 400], "forward": {"rev-vdW-DF2_zero_point_change_to_the_top_eV": 0.0, "rev-vdW-DF2_prefactor_over_the_top_at_300_°C_per_s": "6.1e+12", "log10_rate_constant_per_s": {"rev-vdW-DF2": [4.7, 6.1, 7.1], "r²SCAN+rVV10": [4.7, 6.1, 7.1], "optB88-vdW": [4.8, 6.2, 7.2], "RPBE": [4.8, 6.2, 7.2], "range": [0.1, 0.1, 0.1], "range_without_RPBE": [0.1, 0.1, 0.1]}}, "backward": {"rev-vdW-DF2_zero_point_change_to_the_top_eV": 0.02, "rev-vdW-DF2_prefactor_over_the_top_at_300_°C_per_s": "1.3e+13", "log10_rate_constant_per_s": {"rev-vdW-DF2": [3.4, 5.2, 6.4], "r²SCAN+rVV10": [2.9, 4.7, 6.0], "optB88-vdW": [4.1, 5.7, 6.9], "RPBE": [3.0, 4.8, 6.1], "range": [1.2, 1.0, 0.9], "range_without_RPBE": [1.2, 1.0, 0.9]}}}, "in_rev-vdW-DF2": {"apart": {"Mo(CH2CHCHCH2)2*": "Mo to 4 Mo; C to 1 Mo (×4); C to 3 Mo (×2); C to 2 Mo (×2); H to 1 Mo (×2)", "Mo(CH2CHCHCH2)*": "Mo to 4 Mo; C to 1 Mo (×2); C to 3 Mo (×2); H to 1 Mo (×2)", "CH2CHCHCH2*": "C to 3 Mo; H to 1 Mo (×2); C to 1 Mo; C to 2 Mo (×2)"}, "along_the_path": {"before": {"eV_against_the_top_on_the_structures_mesh": -0.39, "parting_Mo1–C12_Å": 2.42, "bonded": "Mo to 4 Mo; C to 1 Mo (×4); C to 3 Mo (×3); H to 1 Mo (×3); C to 2 Mo"}, "top": {"eV_against_the_top_on_the_structures_mesh": 0.0, "parting_Mo1–C12_Å": 3.44, "bonded": "Mo to 4 Mo; C to 1 Mo (×4); C to 3 Mo (×2); H to 1 Mo (×2); C to 2 Mo (×2)"}, "after": {"eV_against_the_top_on_the_structures_mesh": -0.06, "parting_Mo1–C12_Å": 3.85, "bonded": "Mo to 4 Mo; C to 1 Mo (×3); C to 3 Mo (×2); H to 1 Mo (×2); C to 2 Mo (×3)"}}, "at_the_top": {"bonds_to_the_slab_Å": {"Mo1–Mo(s)": [2.44, 2.44, 2.56, 3.08], "C2–Mo(s)": [2.39], "C5–Mo(s)": [2.38, 2.4, 2.65], "H6–Mo(s)": [2.04], "C7–Mo(s)": [2.19], "C9–Mo(s)": [2.35, 2.36], "H11–Mo(s)": [2.1], "C12–Mo(s)": [2.25], "C15–Mo(s)": [2.4, 2.62], "C17–Mo(s)": [2.18], "C19–Mo(s)": [2.35, 2.38, 2.46]}, "own_bonds_Å": {"Mo1–C2": 2.32, "C2–C5": 1.51, "C5–H6": 1.16, "C5–C7": 1.46, "C7–C9": 1.47, "C9–H11": 1.14, "C12–C15": 1.47, "C15–C17": 1.44, "C17–C19": 1.48}, "bader_charge_e": -2.17, "bader_charges_e": {"Mo1": 0.13, "C2": -0.34, "C5": -0.3, "C7": -0.17, "C9": -0.38, "C12": -0.27, "C15": -0.21, "C17": -0.17, "C19": -0.43}, "work_function_eV": {"clean": 4.84, "with_it": 3.76}, "d_band_centre_of_the_bonded_atoms_when_clean_eV": -0.21, "largest_move_of_a_slab_atom_Å": 0.2, "wavenumbers_cm-1": "84i 41 118 153 174 182 196 211 219 280 306 327 331 361 374 443 447 452 473 504 520 558 599 663 670 702 706 797 877 882 907 981 998 1008 1040 1047 1052 1072 1073 1101 1111 1159 1168 1223 1227 1262 1295 1313 1339 1345 1373 2323 2485 2540 2644 2769 2876 2908 2930 2932 2954 3042 3050", "structure_Å": "Mo1 0.00 0.00 1.83; C2 1.24 1.86 2.45; H3 1.66 1.03 3.07; H4 0.60 2.50 3.09; C5 2.42 2.61 1.89; H6 3.40 2.00 2.01; C7 2.61 4.01 2.26; H8 1.93 4.48 2.96; C9 3.85 4.69 1.86; H10 3.97 5.68 2.35; H11 4.77 4.05 2.06; C12 -2.78 1.97 2.30; H13 -3.86 1.97 2.56; H14 -2.25 1.25 2.95; C15 -2.22 3.31 2.16; H16 -1.15 3.46 2.39; C17 -3.10 4.46 2.24; H18 -4.03 4.36 2.80; C19 -2.71 5.81 1.79; H20 -1.69 6.18 2.13; H21 -3.47 6.56 2.15; Mo(s) -1.24 -1.00 -0.03; Mo(s) -2.08 1.59 0.20; Mo(s) 1.60 -0.99 0.09; Mo(s) 0.68 1.63 0.14; Mo(s) 2.41 4.18 0.08; Mo(s) 3.46 1.57 0.01; Mo(s) 5.19 4.14 0.00; Mo(s) -3.01 4.22 0.08; Mo(s) -3.95 6.80 0.03; Mo(s) -1.19 6.71 0.07"}}, "run_times": ["a search for a fragment's poses with the learned potential PET-MAD (85 atoms): 725 s on 16 vCPUs (AMD EPYC).", "a search for a step's saddles with the learned potential PET-MAD, 2 runs (85 atoms): 1,338 to 1,918 s each on 16 vCPUs (AMD EPYC, Intel Xeon).", "rev-vdW-DF2 search for a saddle and its ends in our DFT code, with the learned potential PET-MAD choosing the steps, 3 runs (85 atoms): 1,392 to 1,497 s each on 16 vCPUs (AMD EPYC, Intel Xeon).", "rev-vdW-DF2 relaxation of a slab in our DFT code (64 atoms): 29 s on 16 vCPUs (AMD EPYC).", "rev-vdW-DF2 single point on a slab in our DFT code, with a search for lower electronic states, 3 runs (64 to 85 atoms): 20 to 531 s each on 16 vCPUs (AMD EPYC, Intel Xeon).", "r²SCAN+rVV10 single point on a slab in our DFT code, with a search for lower electronic states, 2 runs (64 to 85 atoms): 166 to 228 s each on 16 vCPUs (AMD EPYC).", "optB88-vdW single point on a slab in our DFT code, with a search for lower electronic states, 2 runs (64 to 85 atoms): 41 to 75 s each on 16 vCPUs (AMD EPYC, Intel Xeon).", "RPBE single point on a slab in our DFT code, with a search for lower electronic states, 2 runs (64 to 85 atoms): 45 to 54 s each on 16 vCPUs (AMD EPYC).", "searches for saddles and their ends with a learned potential, and not DFT (85 atoms): 30 s on one shared H100.", "rev-vdW-DF2 force constants of an adsorbate by finite differences in our DFT code, 4 runs (85 atoms): 466 to 936 s each on 16 vCPUs (AMD EPYC, Intel Xeon)."]}